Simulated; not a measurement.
{"material": "TiN(001) on ThO₂(111) (fluorite structure)", "family": "metal films on oxides and halides", "design": {"metal": "TiN(001)", "substrate": "ThO2(111)"}, "interface": "TiN(001) on ThO₂(111) (fluorite structure)", "metal_structure": "rock salt", "model": "A clean film on a clean face, at 0 K. It is strained to a common cell with at least six of its atoms to a layer, and never to a smaller one or a multiple of that, even where the two lattices match, so it usually meets the face at many different sites. The work of adhesion is the work to part them, or twice the metal's surface energy if that is less. The contact angle follows from it by the Young–Dupré equation.", "method": "r²SCAN+rVV10 with PAW at 450 eV, in the DFT code. The learned potential PET-MAD searched for the face's reconstruction and the film's placing, and DFT relaxed the lowest that it found, with the ceramic's lower half held and the film's outer layers rigid. There is no dipole correction. Each material's crystal and surface energy, and an insulator's band edges, were calculated once beforehand, and aren't among this design's timed runs.", "check_against_measurements": {"summary": "The work of adhesion was compared with published wetting, mostly read at second hand (Harding 1970, Ogino 1973, Li 1992, Gladkikh 2015, and others). Nearly all is of liquid drops, whose works were divided by 0.78, the median ratio of the liquids' measured tensions to the calculated surface energies. On 46 pairs, changes were 0.73 J/m² off, against 0.84 for predicting none, but changes of substrate alone were no better than predicting none, and Fe, Co and Ni on silica came out about 1 J/m² too low. So the least change is supported only for a change of metal. A single contact angle, fitted to all pairs, does better, at 0.60. Pairs that reacted in the laboratory were left out, though some are allowed here, such as Ti on MgO. The angle was not scored, and the height and the barrier are unchecked. Three pairs that were found later, on Y₂O₃ and BaTiO₃, were missed by 0.4 to 0.6 J/m², and leave those figures nearly as they are. Only 16 of the listed crystals were compared, so the rest are unchecked, as are films of Sb, Bi and compounds.", "properties": {"work of adhesion": {"bar": "missed, with an error in a change of 0.73 J/m² where at most 0.45 was allowed, and 73% of signs right where 80% were needed", "least_change_taken_as_resolved": "0.8 J/m²"}}, "failed": {"a work of adhesion's change between two substrates": "an error in a change of 0.68 J/m², against a bar of 0.45 and 0.60 for predicting no change"}}, "warnings": ["The film is perfectly ordered, and none of its elements is let gather at a face. Its contact angle is only formal."], "work_of_adhesion_J_per_m2": 0.78, "work_to_part_J_per_m2": 0.78, "work_to_part_before_sides_relax_J_per_m2": 1.15, "work_to_part_by_PET_MAD_J_per_m2": 0.35, "contact_angle_degrees": 124, "metal_surface_energy_J_per_m2": 1.78, "ceramic_surface_energy_mean_of_both_faces_J_per_m2": 1.17, "first_layer_above_highest_ceramic_atom_angstrom": 2.22, "first_layer_to_nearest_ceramic_atom": {"N–O": {"least_angstrom": 2.63, "mean_angstrom": 2.81}, "N–Th": {"least_angstrom": 2.91, "mean_angstrom": 3.41}, "Ti–O": {"least_angstrom": 2.14, "mean_angstrom": 2.81}, "Ti–Th": {"least_angstrom": 3.41, "mean_angstrom": 3.55}}, "in_the_top_angstrom_of_a_cell_of_the_bare_face": "1 O and 1 Th", "area_angstrom2": 94.6, "film_principal_strains": [0.0306, -0.065], "angle_as_laid_between_film_shortest_in_plane_bond_and_face_shortest_repeat_degrees": 12.7, "k_mesh": [4, 2, 1], "electron_barrier_with_HSE06_edges_eV": 1.64, "ceramic_HSE06_gap_on_its_mesh_eV": 6.26, "barrier_range_over_the_middle_atoms_eV": 0.47, "barrier_definition": "The bulk's HSE06 conduction edge, lined up on the electrostatic potential at the slab's middle atoms, less the slab's r²SCAN+rVV10 Fermi level. The range is the span of those atoms' line-ups. That span is between single sites of a thin, relaxed slab, and isn't the mean's error. In 173 test designs the innermost atoms alone moved the mean by at most about 0.25 eV.", "bulk_HSE06_and_r2SCAN_edges_seconds_on_16_CPUs": 8, "structure_relaxed_by_PET_MAD": {"cell_angstrom": [[5.926, 3.421, 0.0], [-3.951, 13.685, 0.0], [0.0, 0.0, 27.882]], "elements": ["O", "O", "O", "O", "O", "O", "O", "Th", "Th", "Th", "Th", "Th", "Th", "Th", "O", "O", "O", "O", "O", "O", "O", "O", "O", "O", "O", "O", "O", "O", "Th", "Th", "Th", "Th", "Th", "Th", "Th", "O", "O", "O", "O", "O", "O", "O", "O", "O", "O", "O", "O", "O", "O", "Th", "Th", "Th", "Th", "Th", "Th", "Th", "O", "O", "O", "O", "O", "O", "O", "Ti", "Ti", "Ti", "Ti", "Ti", "Ti", "Ti", "Ti", "Ti", "Ti", "Ti", "N", "N", "N", "N", "N", "N", "N", "N", "N", "N", "N", "Ti", "Ti", "Ti", "Ti", "Ti", "Ti", "Ti", "Ti", "Ti", "Ti", "Ti", "N", "N", "N", "N", "N", "N", "N", "N", "N", "N", "N", "Ti", "Ti", "Ti", "Ti", "Ti", "Ti", "Ti", "Ti", "Ti", "Ti", "Ti", "N", "N", "N", "N", "N", "N", "N", "N", "N", "N", "N", "Ti", "Ti", "Ti", "Ti", "Ti", "Ti", "Ti", "Ti", "Ti", "Ti", "Ti", "N", "N", "N", "N", "N", "N", "N", "N", "N", "N", "N"], "positions_angstrom": [[1.974, 12.545, 5.5], [-1.977, 12.545, 5.5], [3.949, 9.124, 5.5], [-0.001, 9.124, 5.5], [3.949, 2.282, 5.5], [-0.001, 2.282, 5.5], [1.974, 5.703, 5.5], [-0.002, 11.405, 6.263], [1.973, 14.827, 6.263], [1.973, 7.984, 6.263], [-1.977, 7.984, 6.263], [1.973, 1.142, 6.263], [3.948, 4.563, 6.263], [-0.002, 4.563, 6.263], [-1.977, 10.264, 7.082], [-0.001, 13.685, 7.082], [-0.001, 6.842, 7.082], [1.974, 10.264, 7.082], [5.924, 3.421, 7.082], [1.974, 3.421, 7.082], [3.949, 6.842, 7.082], [-0.0, 11.404, 8.637], [1.975, 14.825, 8.637], [1.975, 7.982, 8.637], [-1.975, 7.982, 8.637], [-1.975, 14.825, 8.637], [3.95, 4.561, 8.637], [-0.0, 4.561, 8.637], [-1.975, 10.264, 9.46], [0.0, 13.685, 9.46], [0.0, 6.842, 9.46], [1.975, 10.264, 9.46], [0.0, 0.0, 9.46], [1.975, 3.421, 9.46], [3.95, 6.842, 9.46], [1.87, 12.593, 10.319], [-2.01, 12.456, 10.326], [3.94, 9.11, 10.315], [0.045, 9.144, 10.34], [0.046, 15.98, 10.37], [0.021, 2.264, 10.302], [1.993, 5.733, 10.285], [-2.053, 10.119, 11.889], [-0.219, 13.686, 11.94], [0.024, 6.736, 11.824], [2.144, 10.395, 11.922], [0.1, 0.069, 12.002], [1.966, 3.528, 11.83], [3.983, 6.795, 11.845], [1.729, 12.595, 12.633], [-2.055, 12.306, 12.627], [4.024, 9.094, 12.687], [0.116, 9.077, 12.683], [3.934, 2.411, 12.764], [0.014, 2.324, 12.754], [2.023, 5.737, 12.64], [-0.072, 11.314, 13.339], [1.841, 14.786, 13.262], [2.059, 7.977, 13.254], [-1.339, 7.811, 13.88], [2.008, 1.847, 13.871], [3.871, 4.663, 13.682], [-0.154, 4.397, 13.692], [1.377, 6.368, 16.156], [-0.385, 3.924, 15.919], [3.728, 4.786, 15.863], [0.815, 10.394, 16.159], [-1.042, 7.872, 15.861], [3.111, 8.809, 16.162], [0.325, 14.41, 16.173], [-1.488, 11.924, 16.2], [2.631, 12.882, 16.204], [-2.021, 15.928, 15.866], [2.114, 16.896, 16.159], [1.667, 4.339, 15.907], [-0.133, 1.838, 15.858], [0.066, 16.42, 15.88], [1.066, 8.369, 15.962], [-0.717, 5.892, 16.007], [3.429, 6.82, 15.906], [0.579, 12.417, 15.982], [-1.246, 9.92, 15.99], [2.844, 10.836, 15.986], [-1.759, 13.91, 16.01], [2.386, 14.892, 16.023], [3.46, 6.78, 18.105], [1.654, 4.296, 18.084], [-0.146, 1.856, 18.074], [2.901, 10.839, 18.158], [1.072, 8.348, 18.15], [-0.696, 5.868, 18.132], [2.359, 14.9, 18.177], [0.567, 12.401, 18.17], [-1.233, 9.885, 18.161], [0.013, 16.469, 18.106], [-1.77, 13.984, 18.154], [1.377, 6.328, 18.13], [-0.413, 3.854, 18.066], [3.718, 4.784, 18.061], [0.827, 10.373, 18.148], [-0.974, 7.88, 18.104], [3.162, 8.812, 18.141], [0.296, 14.432, 18.151], [-1.499, 11.935, 18.165], [2.63, 12.866, 18.166], [-2.034, 15.983, 18.074], [2.092, 16.926, 18.138], [1.373, 6.338, 20.27], [-0.422, 3.85, 20.27], [3.708, 4.782, 20.27], [0.834, 10.381, 20.27], [-0.961, 7.893, 20.27], [3.169, 8.826, 20.27], [0.296, 14.424, 20.27], [-1.5, 11.936, 20.27], [2.63, 12.869, 20.27], [-2.039, 15.979, 20.27], [2.092, 16.912, 20.27], [1.643, 4.316, 20.27], [-0.153, 1.828, 20.27], [0.026, 16.446, 20.27], [1.104, 8.359, 20.27], [-0.692, 5.871, 20.27], [3.438, 6.804, 20.27], [0.565, 12.403, 20.27], [-1.231, 9.914, 20.27], [2.9, 10.848, 20.27], [-1.769, 13.958, 20.27], [2.361, 14.891, 20.27], [3.438, 6.804, 22.382], [1.642, 4.316, 22.382], [-0.153, 1.828, 22.382], [2.9, 10.848, 22.382], [1.104, 8.359, 22.382], [-0.692, 5.871, 22.382], [2.361, 14.891, 22.382], [0.565, 12.403, 22.382], [-1.231, 9.914, 22.382], [0.026, 16.446, 22.382], [-1.769, 13.958, 22.382], [1.373, 6.338, 22.382], [-0.422, 3.85, 22.382], [3.708, 4.782, 22.382], [0.834, 10.381, 22.382], [-0.961, 7.893, 22.382], [3.169, 8.826, 22.382], [0.296, 14.424, 22.382], [-1.5, 11.936, 22.382], [2.63, 12.869, 22.382], [-2.039, 15.979, 22.382], [2.092, 16.912, 22.382]]}, "structure_relaxed_by_DFT": {"cell_angstrom": [[5.926, 3.421, 0.0], [-3.951, 13.685, 0.0], [0.0, 0.0, 27.882]], "elements": ["O", "O", "O", "O", "O", "O", "O", "Th", "Th", "Th", "Th", "Th", "Th", "Th", "O", "O", "O", "O", "O", "O", "O", "O", "O", "O", "O", "O", "O", "O", "Th", "Th", "Th", "Th", "Th", "Th", "Th", "O", "O", "O", "O", "O", "O", "O", "O", "O", "O", "O", "O", "O", "O", "Th", "Th", "Th", "Th", "Th", "Th", "Th", "O", "O", "O", "O", "O", "O", "O", "Ti", "Ti", "Ti", "Ti", "Ti", "Ti", "Ti", "Ti", "Ti", "Ti", "Ti", "N", "N", "N", "N", "N", "N", "N", "N", "N", "N", "N", "Ti", "Ti", "Ti", "Ti", "Ti", "Ti", "Ti", "Ti", "Ti", "Ti", "Ti", "N", "N", "N", "N", "N", "N", "N", "N", "N", "N", "N", "Ti", "Ti", "Ti", "Ti", "Ti", "Ti", "Ti", "Ti", "Ti", "Ti", "Ti", "N", "N", "N", "N", "N", "N", "N", "N", "N", "N", "N", "Ti", "Ti", "Ti", "Ti", "Ti", "Ti", "Ti", "Ti", "Ti", "Ti", "Ti", "N", "N", "N", "N", "N", "N", "N", "N", "N", "N", "N"], "positions_angstrom": [[1.974, 12.545, 5.5], [-1.977, 12.545, 5.5], [3.949, 9.124, 5.5], [-0.001, 9.124, 5.5], [3.949, 2.282, 5.5], [-0.001, 2.282, 5.5], [1.974, 5.703, 5.5], [-0.002, 11.405, 6.263], [1.973, 14.827, 6.263], [1.973, 7.984, 6.263], [-1.977, 7.984, 6.263], [1.973, 1.142, 6.263], [3.948, 4.563, 6.263], [-0.002, 4.563, 6.263], [-1.977, 10.264, 7.082], [-0.001, 13.685, 7.082], [-0.001, 6.842, 7.082], [1.974, 10.264, 7.082], [5.924, 3.421, 7.082], [1.974, 3.421, 7.082], [3.949, 6.842, 7.082], [-0.0, 11.404, 8.637], [1.975, 14.825, 8.637], [1.975, 7.982, 8.637], [-1.975, 7.982, 8.637], [-1.975, 14.825, 8.637], [3.95, 4.561, 8.637], [-0.0, 4.561, 8.637], [-1.975, 10.264, 9.46], [0.0, 13.685, 9.46], [0.0, 6.842, 9.46], [1.975, 10.264, 9.46], [0.0, 0.0, 9.46], [1.975, 3.421, 9.46], [3.95, 6.842, 9.46], [1.942, 12.571, 10.286], [-1.995, 12.514, 10.284], [3.954, 9.125, 10.279], [0.03, 9.128, 10.292], [0.02, 15.962, 10.301], [0.02, 2.265, 10.258], [1.976, 5.719, 10.251], [-1.976, 10.209, 11.848], [-0.109, 13.648, 11.881], [0.031, 6.786, 11.836], [2.071, 10.35, 11.861], [0.046, 0.047, 11.906], [1.977, 3.497, 11.819], [3.971, 6.793, 11.806], [1.926, 12.547, 12.645], [-2.0, 12.478, 12.629], [4.014, 9.12, 12.674], [0.066, 9.104, 12.685], [3.933, 2.33, 12.721], [0.004, 2.284, 12.705], [2.009, 5.723, 12.623], [-0.002, 11.327, 13.392], [1.926, 14.794, 13.193], [2.077, 8.009, 13.267], [-1.701, 7.947, 13.595], [1.996, 1.446, 13.556], [3.864, 4.627, 13.519], [-0.114, 4.423, 13.519], [1.302, 6.341, 15.925], [-0.434, 3.89, 15.72], [3.693, 4.741, 15.649], [0.756, 10.392, 15.925], [-1.116, 7.846, 15.745], [3.018, 8.757, 15.917], [0.29, 14.365, 15.976], [-1.526, 11.887, 16.005], [2.588, 12.854, 16.02], [-2.048, 15.867, 15.728], [2.071, 16.851, 15.924], [1.627, 4.299, 15.72], [-0.161, 1.802, 15.617], [0.022, 16.359, 15.609], [0.982, 8.338, 15.776], [-0.786, 5.866, 15.764], [3.371, 6.776, 15.72], [0.542, 12.403, 15.855], [-1.303, 9.89, 15.81], [2.774, 10.798, 15.813], [-1.795, 13.864, 15.853], [2.345, 14.85, 15.901], [3.41, 6.741, 17.886], [1.609, 4.262, 17.861], [-0.191, 1.822, 17.834], [2.856, 10.798, 17.956], [1.003, 8.32, 17.928], [-0.754, 5.827, 17.896], [2.322, 14.874, 17.992], [0.52, 12.359, 17.993], [-1.273, 9.849, 17.987], [-0.036, 16.444, 17.891], [-1.822, 13.955, 17.962], [1.322, 6.296, 17.92], [-0.461, 3.824, 17.873], [3.67, 4.753, 17.863], [0.784, 10.342, 17.951], [-1.032, 7.84, 17.913], [3.1, 8.77, 17.927], [0.254, 14.4, 17.96], [-1.545, 11.904, 17.977], [2.581, 12.834, 17.982], [-2.085, 15.948, 17.882], [2.044, 16.893, 17.927], [1.325, 6.303, 20.073], [-0.47, 3.814, 20.073], [3.66, 4.747, 20.073], [0.787, 10.346, 20.073], [-1.009, 7.858, 20.073], [3.121, 8.791, 20.073], [0.248, 14.389, 20.073], [-1.548, 11.901, 20.073], [2.582, 12.834, 20.073], [-2.086, 15.944, 20.073], [2.044, 16.877, 20.073], [1.595, 4.281, 20.073], [-0.201, 1.793, 20.073], [-0.022, 16.411, 20.073], [1.056, 8.324, 20.073], [-0.74, 5.836, 20.073], [3.39, 6.769, 20.073], [0.517, 12.368, 20.073], [-1.278, 9.879, 20.073], [2.852, 10.812, 20.073], [-1.817, 13.923, 20.073], [2.313, 14.856, 20.073], [3.39, 6.769, 22.186], [1.595, 4.281, 22.186], [-0.201, 1.793, 22.186], [2.852, 10.812, 22.186], [1.056, 8.324, 22.186], [-0.74, 5.836, 22.186], [2.313, 14.856, 22.186], [0.517, 12.368, 22.186], [-1.278, 9.879, 22.186], [-0.022, 16.411, 22.186], [-1.817, 13.923, 22.186], [1.325, 6.303, 22.186], [-0.47, 3.814, 22.186], [3.66, 4.747, 22.186], [0.787, 10.346, 22.186], [-1.009, 7.858, 22.186], [3.121, 8.791, 22.186], [0.248, 14.389, 22.186], [-1.548, 11.901, 22.186], [2.582, 12.834, 22.186], [-2.086, 15.944, 22.186], [2.044, 16.877, 22.186]]}, "run_times": ["search of a film's placings with PET-MAD (151 atoms): 241 s on 16 vCPUs (AMD EPYC).", "r²SCAN+rVV10 relaxation of a slab, 5 runs (63 to 151 atoms): 24 to 721 s each on 16 vCPUs (AMD EPYC).", "r²SCAN+rVV10 levels of a slab (151 atoms): 82 s on 16 vCPUs (AMD EPYC)."]}